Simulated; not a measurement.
{"formula": "GaAlVF6", "space_group": "P312", "property": "relaxed structure and formation energy", "method": {"name": "r²SCAN+U (U = 1 eV on V)", "program": "dft", "known_error": "On oxides and halides with a U in our tests, it missed measured formation enthalpies by 0.03 eV per atom and volumes by 1% on average. Its competing phases and elements may have used one too. Put on one zero, their energies agreed within 0.13 meV per atom in nine of ten, but about one magnetic run in fifty ended in another state."}, "notes": ["A learned potential took the relaxation's first steps, and DFT finished it. No distortion of lower symmetry was looked for, except any that an order of spins or orbitals brings, so the crystal may be unstable against one.", "The hull is built from a list of measured and predicted phases of these elements, in the same method. Most of those were relaxed by a learned potential and then loosely by DFT, which in a few left the potential's cell as it was.", "The energies of the metals with a U, and of O₂, F₂ and Cl₂, each have a shift that is fitted to measured formation enthalpies.", "In our tests on fluorides of Cr and Co, the method favoured the metal's higher valence by about 0.2 eV per metal atom, which bears on the energy above the hull.", "Our list of phases has no other structure of this formula, so none was compared.", "In our tests on five chlorides and bromides, the gap in r²SCAN with a U was up to 1.5 eV too narrow. We have tested no fluoride, whose gap may be several eV too narrow.", "r²SCAN+U can choose the wrong magnetic order, or give one to a crystal that really has none."], "caution": "Some of these results are doubtful; see the notes after them.", "structure": {"cell": {"a": 5.254, "c": 5.527}, "sites": [["Ga", "1a", 0, 0, 0], ["Al", "1d", "1/3", "2/3", 0.5], ["V", "1f", "2/3", "1/3", 0.5], ["F", "6l", 0.0386, 0.3893, 0.3157]], "relaxed_in": "r²SCAN+U (U = 1 eV on V)", "before_relaxation": {"source": "a calculated one from the Alexandria database", "space_group": "P312", "cell": {"a": 5.36, "c": 5.521}, "sites": [["Ga", "1a", 0, 0, 0], ["Al", "1d", "1/3", "2/3", 0.5], ["V", "1f", "2/3", "1/3", 0.5], ["F", "6l", 0.0398, 0.3918, 0.3128]]}}, "values": {"formation_energy_eV_per_atom": -3.027, "energy_above_hull_meV_per_atom": 131, "band_gap_eV": 2.57, "gap_is_direct": false, "least_direct_gap_eV": 2.64, "density_g_per_cm3": 3.29, "volume_Å3_per_atom": 14.68, "magnetic_order": "ferromagnetic", "kind_of_order_is_decided_in_this_method": false, "net_moment_μB_per_formula_unit": 3.0, "dimensions_of_bonding": 3, "is_polar": false, "nearest_neighbours_Å": {"Al–F": 1.82, "V–F": 2.09, "Ga–F": 2.62}, "neighbours": {"Ga": "6 F at 2.62 Å [GaF₆ octahedron, angles 80 to 105°]", "Al": "6 F at 1.82 Å [AlF₆ octahedron, angles 85 to 92°]", "V": "6 F at 2.09 Å [VF₆ octahedron, angles 72 to 98°]", "F": "1 Al at 1.82 Å, 1 V at 2.09 Å (Al–F–V 102°) and 1 Ga at 2.62 Å"}, "shortest_distances_of_other_pairs_Å": {"Al–V": 3.03}, "lowest_mixture_of_other_formulas": [{"formula": "AlF3", "space_group": "R-3c", "share_of_atoms": 0.444, "formation_energy_eV_per_atom": -3.886, "structure_is_from": "the Materials Project"}, {"formula": "VF2", "space_group": "P4_2/mnm", "share_of_atoms": 0.333, "formation_energy_eV_per_atom": -2.998, "structure_is_from": "the Materials Project"}, {"formula": "GaF3", "space_group": "R-3c", "share_of_atoms": 0.148, "formation_energy_eV_per_atom": -2.918, "structure_is_from": "the Materials Project"}, {"formula": "Ga", "share_of_atoms": 0.074}], "energy_above_that_mixture_meV_per_atom": 131}, "notes_on_the_results": {"notes": ["Another state ties with parallel spins, which are shown by convention.", "The lowest orders that were compared lie within 1 meV per magnetic atom of each other, so in this method the crystal would order only below about 10 K, if at all, unless other pairs of spins couple more strongly.", "Through its 6 F, Ga shares corners with 6 Al and 6 V. Through its 6 F, Al shares edges with 3 V, and corners with 6 Ga. Through its 6 F, V shares edges with 3 Al, and corners with 6 Ga.", "The formation energy is relative to α-Ga, fcc Al, V's fitted energy and F₂'s fitted energy.", "The magnetic order is undecided, since the lowest states are too close to rank with confidence.", "The gap depends on the order: in r²SCAN+U and on the same k-points, another state, with opposed spins and no net moment, has a gap that is 0.08 eV wider.", "Occupations of the d shells' natural orbitals, out of 1 for each spin, with U = 1 eV on V: V, majority 1.00 × 2, 0.99, 0.11 × 2 and minority 0.09 × 2, 0.03 × 3.", "The band gap is indirect, from a point near k = (0.66, −0.33, 0.15) to M. Both edges of the gap belong to the majority spin. The least direct gap within one spin lies at M. Here k is in the reciprocal axes of the conventional cell."]}, "run_times": {"relaxation_and_ground_state": ["The learned potential PET-OMat, first guess at the structure, which DFT may not use (9 atoms): 14 s on 4 vCPUs (AMD EPYC).", "r²SCAN+U single point, 7 runs (spin-polarised): from 10 s (9 atoms, 100 k-points, light settings) to 25 s (18 atoms, 48 k-points, light settings) on 4 vCPUs (AMD EPYC), summing to 1.8 min.", "r²SCAN+U relaxation (9 atoms, 81 k-points, spin-polarised, 7 steps): 28 s on 4 vCPUs (AMD EPYC).", "r²SCAN+U relaxation, 3 runs (spin-polarised, 2 steps): from 11 s (9 atoms, 384 k-points) to 27 s (18 atoms, 192 k-points) on 16 vCPUs (AMD EPYC), summing to 51 s.", "r²SCAN+U single point (9 atoms, 81 k-points, light settings): 10 s on 4 vCPUs (AMD EPYC).", "r²SCAN+U single point with band energies (9 atoms, 384 k-points, bands at 67 k-points, spin-polarised): 12 s on 16 vCPUs (AMD EPYC).", "r²SCAN+U single point with band energies (9 atoms, 384 k-points, bands at 18 k-points, spin-polarised): 32 s on 4 vCPUs (AMD EPYC).", "Together these used 29 vCPU-minutes."]}}